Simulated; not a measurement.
{"formula": "AuAs2", "space_group": "Pa-3", "property": "plasma frequency and Fermi velocity", "method": {"name": "r²SCAN", "program": "The DFT code and BoltzTraP2 26.3.1", "known_error": "In our tests on 28 metals, its plasma frequencies missed the measured ones by 13% in the median and were mostly too high, most of all in the magnets Fe and FeSn, at 1.7 and 2.6 times the measured."}, "notes": ["BoltzTraP2 interpolated the bands from 152 irreducible k-points. The sums over the Fermi surface are at 300 K, without spin–orbit coupling. The plasma frequency is Drude's, unscreened. All electrons are taken to have one mean free path λ, which isn't calculated. Correlations that make electrons heavier are left out."], "caution": "The crystal's structure or ground state is in some doubt; see the notes after the results.", "values": {"plasma_frequency_eV": 5.07, "rms_fermi_velocity_1e5_m_per_s": 7.05, "resistivity_times_mean_free_path_1e-16_ohm_m2": 14.1}, "structure": {"cell": {"a": 6.253}, "sites": [["Au", "4a", 0, 0, 0], ["As", "8c", 0.3875, 0.3875, 0.3875]], "relaxed_in": "r²SCAN", "starting_structure": "a calculated one from the Alexandria database"}, "ground_state": {"method": "r²SCAN", "program": "dft", "energy_above_hull_meV_per_atom": 41, "magnetic_order": "none"}, "notes_on_the_results": {"notes": ["On their own k-mesh, these sums have 0.40 states per eV and atom at the Fermi level.", "The remaining notes are on the crystal's structure and ground state.", "Another structure of this formula, one built by analogy with a form of AuGeAs, in space group C2/c, lies 36 meV per atom below the crystal."]}, "run_times": {"this_property": ["r²SCAN single point with band energies (12 atoms, 250 k-points, bands at 35 k-points): 28 s on 4 vCPUs (Intel Xeon).", "r²SCAN single point with band energies, 4 runs (12 atoms, 250 k-points): from 14 s (bands at 60 k-points) to 34 s (bands at 320 k-points) on 16 vCPUs, summing to 83 s.", "BoltzTraP2, band interpolation and Boltzmann transport, 3 runs (12 atoms, 4 bands): from 4 s (35 irreducible k-points) to 5 s (152 irreducible k-points) on 4 vCPUs (AMD EPYC), summing to 14 s.", "Together these used 25 vCPU-minutes."]}}